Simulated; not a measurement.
{"formula": "FeCo6Ga", "space_group": "P-6m2", "property": "magnetocrystalline anisotropy and orbital moments", "method": {"name": "r²SCAN with spin–orbit coupling, in the projected form, by second variation, summed by tetrahedra, without the spins' canting", "program": "dft", "known_error": "On 20 ferromagnetic metals in our tests, given their measured structures and orders, it had the measured easy direction for 16 and the anisotropy constant within a factor of two for 10, but another order can reverse its sign. r²SCAN has no unique form for spins that can tilt. On 60 random magnets with small cells, in the DFT code but with smearing, older PAW data and coarser k-meshes, the spin–orbit part in its multicollinear form, which we trust less, differed from the projected form's by a median of 21%, and had the other sign for 6."}, "notes": ["Spin–orbit coupling is added to the collinear state by second variation. In r²SCAN the spin moments within atomic spheres are Fe 2.96, Co1 1.87, Co2 1.83, Ga −0.07 μB. The magnetic atoms are taken to be those of Fe, Co1 and Co2.", "The anisotropy field is 2K/M, the magnetic hardness is √(K/μ₀M²), and the bound on the energy product is for a coercivity as large as that field.", "The anisotropy is for 0 K, and includes the dipolar energy. We haven't tested the orbital moments against measurements.", "An element's sites are numbered as they come in the structure.", "The remaining notes are on the crystal's structure and ground state.", "r²SCAN puts the magnetic metals Cr, Fe and Co too low in energy beside many of their compounds, so one that has been made can seem unstable, most of all where that element is among its competing phases.", "r²SCAN can give a metal moments that are too large, or that the real one lacks, and can choose the wrong order."], "values": {"anisotropy_constant_MJ_per_m3": 1.6, "anisotropy_energy_meV_per_magnetic_atom": 0.13, "easy_axis": "c", "direction_is_clear_of_the_k_point_error": true, "anisotropy_field_T": 2.3, "magnetic_hardness_parameter": 0.83, "bound_on_the_energy_product_kJ_per_m3": 584, "spin_magnetisation_T": 1.71, "orbital_moments_μB": {"spins along c": {"Fe": 0.062, "Co1": 0.094, "Co2": 0.098}, "spins along a": {"Fe": 0.063, "Co1": 0.084, "Co2": 0.087}}}, "structure": {"cell": {"a": 5.024, "c": 4.1}, "sites": [["Fe", "1a", 0, 0, 0], ["Co", "3j", 0.5023, 0.4977, 0], ["Co", "3k", 0.8322, 0.1678, 0.5], ["Ga", "1d", "1/3", "2/3", 0.5]], "relaxed_in": "r²SCAN", "starting_structure": "a calculated one from the Alexandria database"}, "ground_state": {"method": "r²SCAN", "program": "dft", "energy_above_hull_meV_per_atom": 152, "magnetic_order": "ferromagnetic"}, "notes_on_the_results": {"notes": ["The easy axis is c. Spins at right angles to it, along a, cost 0.128 meV per magnetic atom more, so K = 1.60 MJ/m³, to within about 0.05 from the k-points and how they are summed.", "In meV per magnetic atom, the energy along a less that along c is made of +0.127 from spin–orbit coupling in second variation with smearing, +0.000 from removing the smearing and +0.001 from the dipolar fields between the atoms (without a sample's shape). Half the change in each element's spin–orbit energy is Fe −0.002, Co +0.125, Ga +0.003. That splits what two elements cause together equally between them, and would add up to the first part if second order were exact.", "Orbital moments are means over a site's atoms, projected on orthogonalised (Löwdin) atomic orbitals, in second variation, and positive where parallel to the atom's spin.", "The dipolar part is summed over the spin density of the run without spin–orbit coupling. It leaves out each atom's field on itself, taking an atom to be all the points that lie nearest to it.", "In its projected form, r²SCAN sees the spin density only along the direction that is being tested, so a tilt of the spins away from that direction has no exchange field. Symmetry lets the spins cant when they lie along some of these directions. The projected form leaves out the energy of that canting, which can exceed the whole anisotropy, and reverse its sign.", "The finest k-mesh has 4,608 points. The directions' energies are summed on it by tetrahedra, which have no smearing but converge more slowly with the k-mesh. The density, the spin and orbital moments and the elements' shares have a Gaussian smearing of 0.1 eV. The PAW data and the cutoff, of 561 eV, are the defaults of the DFT code."]}, "run_times": {"this_property": ["r²SCAN single point (8 atoms, 576 k-points, spin-polarised): 56 s on 4 vCPUs (Intel Xeon).", "NumPy and SciPy, dipolar sum over the spin density: 6 s on 4 vCPUs (Intel Xeon).", "r²SCAN single point with force-theorem magnetic anisotropy, continued from the converged state (8 atoms, 576 k-points, 4,608-point k-mesh for the non-self-consistent bands, spin-polarised): 8.1 min on 4 vCPUs (Intel Xeon).", "Together these used 36 vCPU-minutes."]}}